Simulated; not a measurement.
{"formula": "CsBi2", "space_group": "Fd-3m", "property": "the elastic constants, and the bulk, shear and Young's moduli, in a hybrid", "method": {"name": "small strains in a hybrid, starting from the crystal as relaxed in HSEsol", "program": "dft", "run_in": "HSEsol", "as_run": ["The DFT code strained the relaxed crystal in HSEsol. Its stresses are corrected for a coarse k-mesh by runs of r²SCAN. r²SCAN has next to no gap there, so a second coarse mesh checks that correction."], "in_general": "The crystal is strained slightly along each independent direction, in the hybrid that relaxed it and its own magnetic order. Each cell's atoms are relaxed on a coarse k-mesh, and r²SCAN's change of stress on a fine one corrects for that, except in a magnetic or correlated insulator, or where a strain nearly closes r²SCAN's gap. The moduli are Hill's means at 0 K. The DFT code relaxes the crystal and each strained cell's atoms, and gives the stresses. Our own scripts combine them and fit the constants.", "caveats": ["Those differ slightly, which adds to the error of any difference between the runs, and can by itself fail a check."]}, "values": {"bulk_modulus_in_GPa": 33, "shear_modulus_in_GPa": 12, "Young's_modulus_in_GPa": 32}, "structure": {"origin_choice": 2, "cell": {"a": 9.617}, "sites": [["Cs", "8a", 0.125, 0.125, 0.125], ["Bi", "16d", 0.5, 0.5, 0.5]], "relaxed_in": "HSEsol", "starting_structure": "a calculated one from the Materials Project"}, "notes_on_the_results": {"notes": ["The DFT code strained the relaxed crystal in HSEsol. Its stresses are corrected for a coarse k-mesh by runs of r²SCAN. r²SCAN has next to no gap there, so a second coarse mesh checks that correction.", "Elastic constants in GPa (atoms relaxed under strains of about 2%): C₁₁ = 52.2, C₁₂ = 23.1, C₄₄ = 10.3.", "A polycrystal, by Hill's mean: bulk modulus 32.8 GPa, shear modulus 11.8 GPa, Young's modulus 31.6 GPa, Poisson's ratio 0.34.", "With 125 k-points on the coarse mesh in place of 64, the bulk and shear moduli are 32.7 and 9.7 GPa, and single strains' stiffnesses move by up to 20%.", "Held at HSEsol's lattice and not its own, and with its atoms relaxed, r²SCAN gives a bulk modulus of 37.3 GPa and a shear modulus of 12.9 GPa."], "on_the_method": {"caveats": ["With 125 k-points on the coarse mesh in place of 64, the bulk and shear moduli are 32.7 and 9.7 GPa, and single strains' stiffnesses move by up to 20%."]}}, "run_times": {"this_calculation": ["r²SCAN relaxation in a fixed cell for the elastic constants, 3 runs (6 atoms, 10×10×10 k-mesh): from 10 s (1 step) to 35 s (3 steps) on 16 vCPUs (AMD EPYC), summing to 80 s.", "HSEsol relaxation in a fixed cell for the elastic constants, 2 runs (6 atoms, 4×4×4 k-mesh, 1 step): 30 to 34 s each on 16 vCPUs (AMD EPYC).", "r²SCAN single point for the elastic constants, 4 runs (6 atoms): from 4 s (4×4×4 k-mesh) to 5 s (5×5×5 k-mesh) on 4 vCPUs (AMD EPYC), summing to 19 s.", "r²SCAN single point for the elastic constants, 2 runs (6 atoms, 10×10×10 k-mesh): 8 s each on 16 vCPUs (AMD EPYC).", "HSEsol single point for the elastic constants, 2 runs (6 atoms, 5×5×5 k-mesh): 88 to 95 s each on 16 vCPUs (AMD EPYC).", "Together these used 93 vCPU-minutes."]}}